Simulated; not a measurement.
{"formula": "GdAuSnTe3", "space_group": "Cmcm", "property": "Mössbauer parameters", "of": {"nucleus": "197Au"}, "method": {"name": "r²SCAN+rVV10", "program": "dft", "known_error": "Those of linear gold(I) were 11 to 38% too small, and those of square-planar gold(III) up to 1.9 mm/s off, most of all where the measured one is near zero. These runs use the DFT code's usual PAW data, as the ground state did."}, "notes": ["The hyperfine field rests on the calculated magnetic order, leaves out its orbital and dipolar parts, which can be as large, and isn't given as a value. It has hardly been tested at this nucleus, and may be several times off.", "Spin–orbit coupling is left out, which can move the gradients at and beside Gd, Au, Sn and Te. In our tests it moved some heavy elements' by next to nothing, and Bi's in Bi₂Se₃ by over half.", "The gradients are those of the magnetic state, whose order, uneven filling of the orbitals or slight distortion can give a site a gradient or an asymmetry that the structure's symmetry forbids.", "The remaining notes are on the crystal's structure and ground state.", "Without spin–orbit coupling, a narrow gap in r²SCAN+rVV10 of a compound of Sb, Te, Hg or Tl can be too wide as well as too narrow.", "r²SCAN+rVV10 can choose the wrong magnetic order, or give one to a crystal that really has none."], "caution": "The crystal's structure or ground state is in some doubt; see the notes after the results.", "values": {"sites": {"Au": {"isomer_shift_mm_per_s": null, "quadrupole_splitting_mm_per_s": 0.49, "Vzz_1e21_V_per_m2": 4.47, "asymmetry": 0.51, "Vzz_axis": "along a", "contact_hyperfine_field_T": null}}}, "structure": {"cell": {"a": 4.265, "b": 14.682, "c": 11.112}, "sites": [["Gd", "4a", 0, 0, 0], ["Au", "4c", 0, 0.4728, 0.25], ["Sn", "4c", 0, 0.7762, 0.25], ["Te", "4c", 0, 0.0963, 0.25], ["Te", "8f", 0, 0.3512, 0.0592]], "relaxed_in": "r²SCAN+rVV10", "starting_structure": "a calculated one from the Open Quantum Materials Database"}, "ground_state": {"method": "r²SCAN+rVV10", "program": "dft", "energy_above_hull_meV_per_atom": 60, "magnetic_order": "antiferromagnetic", "kind_of_order_is_decided_in_this_method": false}, "notes_on_the_results": {"notes": ["The parameters are for atoms at rest. Velocities are for the γ ray of 77.3 keV. The splitting has the sign of eQVzz, for the ground level's tabulated quadrupole moment Q of +547 mb (Stone, IAEA, INDC(NDS)-0833, 2021).", "At Au the isomer shift comes out as +0.16 mm/s.", "At Au the calculation gives a contact hyperfine field of size 9.6 T.", "By Löwdin's projections in the DFT code, Au's d orbitals hold 9.73 electrons, and dxy + dx²−y² − (dxz + dyz)/2 − dz² is −0.01, with z along the axis of Vzz. These counts move charge from anions to cations, so they compare only between sites with like neighbours, and to about 0.03 electron. A positive imbalance makes Vzz more positive, but uneven p orbitals, which aren't counted, often outweigh it.", "The isomer shift is against a source in Pt, from the density at the nucleus by a straight line that is fitted to the measured shifts of 12 sites. It misses those by nearly a fifth of their range, so the shift isn't given as a value.", "The remaining notes are on the crystal's structure and ground state.", "The magnetic order is undecided, since the lowest states are too close to rank with confidence."]}, "run_times": {"this_property": ["r²SCAN+rVV10 single point with electric field gradients (24 atoms, 264 k-points, spin-polarised): 2.4 min on 16 vCPUs (Intel Xeon).", "r²SCAN+rVV10 single point with electric field gradients on a coarser k-mesh as a check (24 atoms, 144 k-points, spin-polarised): 2.6 min on 16 vCPUs (Intel Xeon).", "r²SCAN+rVV10 single point (24 atoms, 144 k-points, spin-polarised): 3.3 min on 16 vCPUs (Intel Xeon).", "Together these used 2.2 vCPU-hours."]}}